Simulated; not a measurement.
{"formula": "CsSn3Cl8", "space_group": "Cm", "property": "relaxed structure and formation energy", "method": {"name": "r²SCAN+rVV10", "program": "dft"}, "notes": ["A learned potential took the relaxation's first steps, and DFT finished it. No distortion of lower symmetry was looked for, except any that an order of spins or orbitals brings, so the crystal may be unstable against one.", "The values with spin–orbit coupling rest on a further run, with no atom moved. All the others leave it out.", "The hull is built from a list of measured and predicted phases of these elements, in the same method. Most of those were relaxed by a learned potential and then loosely by DFT, which in a few left the potential's cell as it was.", "The states at the Fermi level are averaged over about 0.1 eV.", "A label such as Sn1 counts that element's sites, in the structure's order.", "The formation energy is relative to bcc Cs, grey Sn and Cl₂ molecules.", "Our list of phases has no other structure of this formula, so none was compared."], "caution": "Some of these results are doubtful; see the notes after them.", "values": {"formation_energy_eV_per_atom": -1.343, "energy_above_hull_meV_per_atom": 124, "cohesive_energy_eV_per_atom": 3.15, "band_gap_eV": 0.0, "states_at_fermi_level_per_eV_per_atom": 0.15, "unenhanced_sommerfeld_coefficient_mJ_per_K2_per_mol_of_atoms": 0.35, "density_g_per_cm3": 3.21, "volume_Å3_per_atom": 33.3, "magnetic_order": "none", "formation_energy_with_spin_orbit_eV_per_atom": -1.337, "band_gap_with_spin_orbit_eV": 0.0, "states_at_fermi_level_with_spin_orbit_per_eV_per_atom": 0.15, "dimensions_of_bonding": 3, "is_polar": true, "nearest_neighbours_Å": {"Sn–Cl": 2.47, "Cs–Cl": 3.4}, "neighbours": {"Cs": "9 Cl at 3.40 to 4.22 Å [2 more Cl at 4.77 Å]", "Sn1": "6 Cl (5 at 2.47 to 2.72 and 1 at 3.20 Å)", "Sn2": "6 Cl at 2.62 to 2.74 Å [SnCl₆ octahedron, angles 84 to 95°]", "Sn3": "4 Cl (1 at 2.52, 1 at 2.62 and 2 at 2.87 Å) [SnCl₄, all to one side, with angles of 78, 91, 109 and 135°; 1 more Cl at 3.43 Å]", "Cl1": "3 Sn (1 at 2.74 and 2 at 2.87 Å) and 1 Cs at 3.94 Å", "Cl2": "1 Sn at 2.47 Å and 1 Cs at 3.67 Å", "Cl3": "2 Sn at 2.62 and 2.68 Å (134° apart) and 1 Cs at 3.40 Å", "Cl4": "2 Sn at 2.72 and 2.73 Å (142° apart) and 2 Cs at 3.47 Å", "Cl5": "2 Sn at 2.62 and 2.68 Å (162° apart)", "Cl6": "2 Sn at 2.52 and 3.20 Å (134° apart) and 2 Cs at 3.63 Å", "Cl7": "2 Sn at 2.65 Å (175° apart) and 1 Cs at 4.22 Å", "Cl8": "2 Sn at 2.66 Å (167° apart) and 1 Cs at 3.62 Å"}, "lowest_mixture_of_other_formulas": [{"formula": "SnCl2", "space_group": "Pnma", "share_of_atoms": 0.625, "formation_energy_eV_per_atom": -1.218, "structure_is_from": "the Materials Project"}, {"formula": "Cs2SnCl6", "space_group": "Fm-3m", "share_of_atoms": 0.375, "formation_energy_eV_per_atom": -1.883, "structure_is_from": "the Materials Project"}], "energy_above_that_mixture_meV_per_atom": 124}, "structure": {"cell": {"a": 17.498, "b": 5.296, "c": 10.03, "beta": 120.7}, "sites": [["Cs", "2a", 0, 0, 0], ["Sn", "2a", 0.2895, 0, 0.0254], ["Sn", "2a", 0.2994, 0, 0.5201], ["Sn", "2a", 0.6036, 0, 0.5388], ["Cl", "2a", 0.1275, 0, 0.4565], ["Cl", "2a", 0.1331, 0, 0.8123], ["Cl", "2a", 0.2257, 0, 0.2183], ["Cl", "2a", 0.3532, 0, 0.8283], ["Cl", "2a", 0.467, 0, 0.5786], ["Cl", "2a", 0.5011, 0, 0.2483], ["Cl", "2a", 0.7966, 0, 0.5287], ["Cl", "2a", 0.8085, 0, 0.0483]], "relaxed_in": "r²SCAN+rVV10", "before_relaxation": {"source": "a calculated one from the Alexandria database", "space_group": "Cm", "cell": {"a": 17.737, "b": 5.376, "c": 10.28, "beta": 117.63}, "sites": [["Cs", "2a", 0, 0, 0], ["Sn", "2a", 0.2817, 0, 0.0095], ["Sn", "2a", 0.2912, 0, 0.5106], ["Sn", "2a", 0.5843, 0, 0.502], ["Cl", "2a", 0.1156, 0, 0.4482], ["Cl", "2a", 0.1313, 0, 0.8175], ["Cl", "2a", 0.2273, 0, 0.2186], ["Cl", "2a", 0.3496, 0, 0.8164], ["Cl", "2a", 0.4538, 0, 0.5649], ["Cl", "2a", 0.4891, 0, 0.2268], ["Cl", "2a", 0.7788, 0, 0.5155], ["Cl", "2a", 0.8026, 0, 0.034]]}}, "notes_on_the_results": {"notes": ["Through its 6 Cl, Sn1 shares corners with 5 Sn (Sn–Cl–Sn 134 to 167°). Through its 6 Cl, Sn2 shares corners with 7 Sn (Sn–Cl–Sn 104 to 175°). Through its 4 Cl, Sn3 shares corners with 6 Sn (Sn–Cl–Sn 104 to 162°). That count leaves out Cs.", "No moments survive from a start with parallel spins.", "Its Fermi level lies about 0.9 eV below a gap of about 1.7 eV, with 1 hole between them for every 12 atoms.", "In our runs, under 1% of the halogen-rich crystals that began from a measured structure were metals without moments. So the real crystal may distort, split its valences or take moments, and have a gap, though HSE06 seldom opened one in such a metal's own structure."], "on_the_method": {"known_error": "On compounds with a large volume per atom in our tests, it missed measured formation enthalpies by 0.06 eV per atom and volumes by 1.7% on average. Its competing phases and elements may have used any of our builds. Put on one zero, their energies agreed within 0.13 meV per atom in nine of ten, but about one magnetic run in fifty ended in another state."}}, "run_times": {"relaxation_and_ground_state": ["The learned potential PET-MAD, first guess at the structure, which DFT may not use (12 atoms): 11 s on 4 vCPUs (AMD EPYC).", "r²SCAN+rVV10 single point, 2 runs (12 atoms): 9 s (48 k-points, light settings) and 12 s (24 k-points, spin-polarised) on 4 vCPUs (AMD EPYC).", "r²SCAN+rVV10 single point, 2 runs (12 atoms): 14 s (225 k-points) and 20 s (48 k-points, spin-polarised, light settings) on 16 vCPUs (Intel Xeon).", "r²SCAN+rVV10 relaxation (12 atoms, 108 k-points, 9 steps): 39 s on 16 vCPUs (Intel Xeon).", "r²SCAN+rVV10 single point with band energies (12 atoms, 135 k-points, bands at 174 k-points): 25 s on 16 vCPUs (Intel Xeon).", "r²SCAN+rVV10 single point with density of states (12 atoms, 54 k-points, 432-point k-mesh for the density of states): 23 s on 16 vCPUs (Intel Xeon).", "r²SCAN+rVV10+SOC single point with density of states (12 atoms, 54 k-points, 432-point k-mesh for the density of states): 84 s on 16 vCPUs (Intel Xeon).", "Together these used 57 vCPU-minutes."]}}